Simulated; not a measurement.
{"formula": "Sc4Rh5Cu", "space_group": "P4/mmm", "property": "Bader charges", "method": {"name": "r²SCAN, with Bader's analysis of the density", "program": "our DFT code", "known_error": "In our tests on over 100 crystals, our DFT code's and VASP's mean charges of an element differed by 0.01 e in the median, and by about 0.3 e at most, in perchlorates, where our DFT code's match a calculation with all the electrons."}, "notes": ["Sites are numbered by element in the order of the structure's list, and are given only where an element's atoms differ by 0.05 e or more.", "A Bader charge is not an oxidation state: in a salt it's usually smaller, and in an alloy it also counts how the atoms share the space.", "Our own script averages the atoms' charges, and gives any maximum of the density on a bond between two like atoms of a non-metal or metalloid to those atoms.", "Electrons between the atoms, as in an electride, count as an atom's unless the density has a maximum there."], "values": {"mean_charges_e": {"Sc": 1.56, "Rh": -1.26, "Cu": 0.05}, "charges_of_unlike_sites_e": {"Rh1": -1.53, "Rh2": -1.5, "Rh3": -0.88}, "mean_basin_volumes_Å3": {"Sc": 9.9, "Rh": 21.1, "Cu": 11.8}}, "structure": {"cell": {"a": 3.192, "c": 15.42}, "sites": [["Sc", "2g", 0, 0, 0.1054], ["Sc", "2g", 0, 0, 0.3166], ["Rh", "1c", 0.5, 0.5, 0], ["Rh", "2h", 0.5, 0.5, 0.2071], ["Rh", "2h", 0.5, 0.5, 0.4121], ["Cu", "1b", 0, 0, 0.5]], "relaxed_in": "r²SCAN", "starting_structure": "a calculated one from the Alexandria database"}, "ground_state": {"method": "r²SCAN", "program": "our DFT code", "energy_above_hull_meV_per_atom": 26, "magnetic_order": "none"}, "run_times": {"this_property": ["Our DFT code, r²SCAN single point with Bader charges (10 atoms, 576 k-points): 30 s on 4 vCPUs (AMD EPYC)."]}}